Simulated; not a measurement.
{"formula": "Fe3B", "space_group": "I-4", "property": "surface energy and work function", "of": {"face": "(1 0 1)", "terminations": ["2 Fe, with FeB at 0.53 Å beneath it as cut", "B, with Fe at 0.11 Å beneath it as cut"]}, "method": {"name": "r²SCAN on a slab", "program": "dft", "known_error": "In our r²SCAN tests on four faces of Fe and Ni, work functions were 0.25 to 1.0 eV too low, and Fe's mean surface energy matched measurement; other magnets' are untested."}, "notes": ["The slab was started in the crystal's magnetic order, and no other was tried at the face.", "The surface stress is rough: in our test on one face of a metal, it went from 0.8 to 1.9 N/m with the mesh and the thickness.", "The moments are sizes, for each element's outermost atoms, however deep those lie. Each is within a sphere whose radius is about 0.4 of its atom's shortest bond, so a change in that bond at the face changes the value by that alone.", "The cut breaks 50.8 Fe–Fe (2.32 to 2.70 Å) and 19.4 Fe–B (2.12 to 2.25 Å) bonds per nm², for the two new faces together.", "The slab's two sides differ, so its energy and stress are their means, and any pair of numbers is in the order of the terminations.", "The slab is bare and stoichiometric. A learned potential (PET-OMat) chose its cut and starting positions, from which r²SCAN relaxed it, with its middle held. A reconstruction may have been missed, and no other thickness was tried.", "The remaining notes are on the crystal's structure and ground state.", "A real form can lie above another if it is made at high pressure or temperature. DFT can also misrank two forms, as r²SCAN puts rutile above anatase, and hcp Co above bcc.", "r²SCAN puts the magnetic metals Cr, Fe and Co too low in energy beside many of their compounds, so one that has been made can seem unstable, most of all where that element is among its competing phases.", "r²SCAN can give a metal moments that are too large, or that the real one lacks, and can choose the wrong order."], "caution": "The crystal's structure or ground state is in some doubt; see the notes after the results.", "structure": {"cell": {"a": 8.605, "c": 4.268}, "sites": [["Fe", "8g", 0.0212, 0.1387, 0.2357], ["Fe", "8g", 0.0861, 0.6039, 1.0018], ["Fe", "8g", 0.1829, 0.715, 0.511], ["B", "8g", 0.0346, 0.2069, 0.7329]], "relaxed_in": "r²SCAN", "starting_structure": "a calculated one from the Materials Project", "slab": {"atoms": 48, "thickness_A": 11.5, "surface_cell": {"a": 6.45, "b": 6.45, "gamma": 83.7}}}, "values": {"mean_surface_energy_J_per_m2": 2.61, "work_function_eV": [4.33, 4.55], "mean_tensile_surface_stress_averaged_over_directions_N_per_m": 2.6, "outer_atoms_move_out_from_slab_middle_A": [{"Fe": {"least": -0.3, "greatest": -0.09}}, {"B": -0.15}], "moment_within_spheres_of_topmost_atoms_μB": [{"Fe": {"least": 2.43, "greatest": 2.94}}, {"Fe": 2.95}], "their_moment_within_spheres_in_the_crystal_μB": [{"Fe": 2.54}, {"Fe": 2.65}]}, "ground_state": {"method": "r²SCAN", "program": "dft", "energy_above_hull_meV_per_atom": 38, "magnetic_order": "ferromagnetic"}, "notes_on_the_results": {"notes": ["Another cut of this face gives 2.67 J/m², as the mean of its two sides.", "The remaining notes are on the crystal's structure and ground state.", "Another structure of this formula, one from the Materials Project in space group Pnma, lies 16 meV per atom below the crystal."]}, "run_times": {"this_property": ["The learned potential PET-OMat, first guess at the structure, which DFT may not use (16 atoms): 7 s on 4 vCPUs (Intel Xeon).", "The learned potential PET-OMat, screening and relaxations of candidate slabs, 3 runs (at most 96 atoms): from 78 s (1 face) to 3.4 min (12 faces) on 16 vCPUs, summing to 7.3 min.", "r²SCAN relaxation in a fixed cell (32 atoms, 81 k-points, spin-polarised, cell with vacuum, 5 steps): 2.8 min on 16 vCPUs (Intel Xeon).", "r²SCAN single point, 2 runs (spin-polarised): 1.9 min (32 atoms, 169 k-points, cell with vacuum) and 4.9 min (16 atoms, 1,377 k-points) on 16 vCPUs.", "r²SCAN single point, 2 runs (16 atoms, spin-polarised): 10 s (1,456 k-points) and 12 s (1,859 k-points) on one H100 GPU.", "r²SCAN relaxation in a fixed cell, 3 runs (48 atoms, spin-polarised, cell with vacuum): from 4.4 min (36 k-points, 6 steps) to 6.6 min (36 k-points, 5 steps) on 16 vCPUs, summing to 16 min.", "r²SCAN single point, 3 runs (48 atoms, spin-polarised, cell with vacuum): from 97 s (91 k-points) to 4.5 min (81 k-points) on 16 vCPUs, summing to 9.1 min.", "Together these used 11 vCPU-hours and 23 s of an H100.", "These runs were for 4 cuts of its faces together."]}}